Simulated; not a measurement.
{"material": "Si₀.₈₁₂₅Ge₀.₁₈₇₅/Si on Si₀.₉₀₆₂₅Ge₀.₀₉₃₇₅(001)", "family": "junctions of silicon, germanium and tin", "design": {"substrate": "Si0.90625Ge0.09375", "face": "001", "first": "Si0.8125Ge0.1875", "second": "Si"}, "junction": "Si₀.₈₁₂₅Ge₀.₁₈₇₅/Si on Si₀.₉₀₆₂₅Ge₀.₀₉₃₇₅(001)", "substrate": "Si0.90625Ge0.09375", "face": "001", "method": "VASP. Each layer is strained to the substrate's lattice and relaxed in r²SCAN+rVV10. Its band edges are HSE06's, plus the shift that spin–orbit coupling gives the valence edge in r²SCAN. A superlattice of the two, relaxed in r²SCAN, lines them up. An alloy's conduction edge is the centre of its lowest unfolded valley. Its valence edge comes from the centre of its cell's three top levels, split again by the standard three-band formula, with its parents' calculated splitting under this strain and the cell's own strength of spin–orbit coupling.", "check_against_measurements": {"summary": "Against 19 measured junctions on (001), the barrier for holes missed by 0.10 eV on average, which passed narrowly. Most were measured by only one laboratory each, 17 have pure silicon as one side, and only three differ in tin, by up to 10%. The four barriers for electrons all join silicon to alloys with at most 35% germanium, so those in germanium-rich or tin alloys are unchecked, as are junctions of germanium with its tin alloys, the (110) face and the gaps.", "properties": {"barrier for holes": {"bar": "met", "least_change_taken_as_resolved": "0.2 eV"}, "barrier for electrons": {"bar": "missed, with only four measured junctions against the six needed, though those were 0.05 eV off on average", "least_change_taken_as_resolved": "0.2 eV"}}}, "limits": "The atoms are at rest and the interfaces abrupt. Each layer is taken as coherent and uniform, whether or not it could be grown so. This method's gaps are mostly too small, by up to about 0.3 eV in cubic III–V compounds, 0.5 in cubic II–VI ones and 0.9 in ZnO, so it can close a narrow gap that is really open. Against the centre of the top levels in cells of 256 atoms, in r²SCAN without spin–orbit coupling, an alloy's valence edge was mostly within 0.04 eV, but up to 0.12 too low in alloys of very unlike anions, whose highest, partly localised level lay up to 0.18 above it. The small cell also mixes the valleys, so the conduction edge can lie 0.3 eV above the cell's lowest level, and is then uncertain by about 0.1.", "definition": "A barrier is the step in energy that a carrier meets in passing from the first layer into the second, as the mean of the superlattice's two interfaces. For electrons it is the second layer's conduction edge less the first's, and for holes the first layer's valence edge less the second's.", "barriers_eV": {"HSE06": {"electrons": -0.114, "holes": 0.129}, "HSE06 with spin–orbit coupling": {"electrons": -0.114, "holes": 0.156}}, "alignment_as_calculated": "of type II, with electrons in the second layer and holes in the first, whose edges lie 0.91 eV apart, though its smaller barrier is near enough to zero for the method's error to change the type", "first_layer": {"material": "Si0.8125Ge0.1875", "cell": "one special quasirandom structure of 32 atoms", "unstrained_a_by_Vegards_law_A": 5.473, "mean_strain_in_plane_percent": -0.38, "strain_along_growth_axis_percent": 0.11, "mean_tensile_stress_in_plane_GPa": -0.5, "mean_bond_lengths_A": {"Ge–Ge": 2.427, "Si–Ge": 2.384, "Si–Si": 2.353}, "band_gap_eV": {"HSE06": 1.059, "HSE06 with spin–orbit coupling": 1.025}, "HSE06_valleys_above_conduction_edge_eV": {"Δ": [0.0, 0.0, 0.03], "X": [0.09, 0.09, 0.14], "L": [0.89, 0.88, 0.88, 0.89], "Γ": [2.11]}, "splitting_of_top_two_valence_bands_from_its_parents_under_this_strain_eV": 0.029, "small_cells_own_highest_level_above_the_valence_edge_eV": -0.001, "structure_before_relaxing": {"cell_A": [[7.71, 0.0, 0.0], [0.0, 7.71, 0.0], [0.0, 0.0, 10.986]], "symbols": ["Si", "Si", "Si", "Si", "Si", "Si", "Ge", "Si", "Si", "Ge", "Si", "Si", "Si", "Si", "Si", "Si", "Si", "Ge", "Ge", "Si", "Si", "Si", "Si", "Ge", "Si", "Si", "Si", "Si", "Si", "Si", "Si", "Ge"], "positions_A": [[0.0, 0.0, 0.687], [1.928, 0.0, 2.06], [1.928, 1.928, 3.433], [0.0, 1.928, 4.806], [0.0, 0.0, 6.179], [1.928, 0.0, 7.553], [1.928, 1.928, 8.926], [0.0, 1.928, 10.299], [0.0, 3.855, 0.687], [1.928, 3.855, 2.06], [1.928, 5.783, 3.433], [0.0, 5.783, 4.806], [0.0, 3.855, 6.179], [1.928, 3.855, 7.553], [1.928, 5.783, 8.926], [0.0, 5.783, 10.299], [3.855, 0.0, 0.687], [5.783, 0.0, 2.06], [5.783, 1.928, 3.433], [3.855, 1.928, 4.806], [3.855, 0.0, 6.179], [5.783, 0.0, 7.553], [5.783, 1.928, 8.926], [3.855, 1.928, 10.299], [3.855, 3.855, 0.687], [5.783, 3.855, 2.06], [5.783, 5.783, 3.433], [3.855, 5.783, 4.806], [3.855, 3.855, 6.179], [5.783, 3.855, 7.553], [5.783, 5.783, 8.926], [3.855, 5.783, 10.299]]}, "structure_after_relaxing": {"cell_A": [[7.71, 0.0, 0.0], [0.0, 7.71, 0.0], [0.0, 0.0, 10.958]], "symbols": ["Si", "Si", "Si", "Si", "Si", "Si", "Ge", "Si", "Si", "Ge", "Si", "Si", "Si", "Si", "Si", "Si", "Si", "Ge", "Ge", "Si", "Si", "Si", "Si", "Ge", "Si", "Si", "Si", "Si", "Si", "Si", "Si", "Ge"], "positions_A": [[0.023, -0.006, 0.665], [1.92, -0.001, 2.065], [1.924, 1.904, 3.449], [0.024, 1.927, 4.823], [-0.003, -0.007, 6.159], [1.921, -0.027, 7.509], [1.903, 1.932, 8.879], [-0.024, 1.928, 10.282], [-0.023, 3.863, 0.665], [1.921, 3.855, 2.066], [1.924, 5.805, 3.448], [-0.003, 5.782, 4.798], [0.004, 3.861, 6.158], [1.921, 3.883, 7.509], [1.903, 5.779, 8.878], [0.003, 5.783, 10.257], [3.831, -0.007, 0.705], [5.789, -0.029, 2.048], [5.785, 1.952, 3.45], [3.831, 1.927, 4.824], [3.859, -0.008, 6.169], [5.79, -0.0, 7.525], [5.807, 1.924, 8.881], [3.881, 1.928, 10.286], [3.878, 3.864, 0.705], [5.79, 3.883, 2.05], [5.786, 5.76, 3.448], [3.858, 5.782, 4.798], [3.852, 3.862, 6.169], [5.79, 3.855, 7.524], [5.807, 5.786, 8.879], [3.851, 5.783, 10.257]]}}, "second_layer": {"material": "Si", "cell": "four atoms", "unstrained_a_by_Vegards_law_A": 5.432, "mean_strain_in_plane_percent": 0.37, "strain_along_growth_axis_percent": -0.28, "mean_tensile_stress_in_plane_GPa": 0.7, "mean_bond_lengths_A": {"Si–Si": 2.356}, "band_gap_eV": {"HSE06": 1.074, "HSE06 with spin–orbit coupling": 1.067}, "HSE06_valleys_above_conduction_edge_eV": {"Δ": [0.06, 0.06, -0.0], "X": [0.21, 0.21, 0.15], "L": [1.11, 1.11, 1.11, 1.11], "Γ": [2.19]}, "r2SCAN_splitting_of_top_two_valence_bands_eV": 0.04, "structure_before_relaxing": {"cell_A": [[3.855, 0.0, 0.0], [0.0, 3.855, 0.0], [0.0, 0.0, 5.413]], "symbols": ["Si", "Si", "Si", "Si"], "positions_A": [[0.0, 0.0, 0.677], [1.928, 0.0, 2.03], [1.928, 1.928, 3.383], [0.0, 1.928, 4.737]]}, "structure_after_relaxing": {"cell_A": [[3.855, 0.0, 0.0], [0.0, 3.855, 0.0], [0.0, 0.0, 5.417]], "symbols": ["Si", "Si", "Si", "Si"], "positions_A": [[-0.0, -0.0, 0.677], [1.928, -0.0, 2.031], [1.928, 1.928, 3.385], [0.0, 1.928, 4.74]]}}, "superlattice_before_relaxing": {"cell_A": [[7.71, 0.0, 0.0], [0.0, 7.71, 0.0], [0.0, 0.0, 32.687]], "symbols": ["Si", "Si", "Si", "Si", "Si", "Si", "Ge", "Si", "Si", "Ge", "Si", "Si", "Si", "Si", "Si", "Si", "Si", "Ge", "Ge", "Si", "Si", "Si", "Si", "Ge", "Si", "Si", "Si", "Si", "Si", "Si", "Si", "Ge", "Si", "Si", "Si", "Si", "Si", "Ge", "Si", "Si", "Si", "Ge", "Ge", "Si", "Si", "Si", "Si", "Si", "Si", "Si", "Si", "Si", "Si", "Si", "Si", "Si", "Si", "Si", "Si", "Si", "Si", "Si", "Si", "Si", "Si", "Si", "Si", "Si", "Si", "Si", "Si", "Si", "Si", "Si", "Si", "Si", "Si", "Si", "Si", "Si", "Si", "Si", "Si", "Si", "Si", "Si", "Si", "Si", "Si", "Si", "Si", "Si", "Si", "Si", "Si", "Si"], "positions_A": [[0.023, 7.704, 0.665], [1.92, 7.71, 2.065], [1.924, 1.904, 3.449], [0.024, 1.927, 4.823], [7.707, 7.703, 6.159], [1.921, 7.683, 7.509], [1.903, 1.932, 8.879], [7.687, 1.928, 10.282], [7.688, 3.863, 0.665], [1.921, 3.855, 2.066], [1.924, 5.805, 3.448], [7.707, 5.782, 4.798], [0.004, 3.861, 6.158], [1.921, 3.883, 7.509], [1.903, 5.779, 8.878], [0.003, 5.783, 10.257], [3.831, 7.703, 0.705], [5.789, 7.681, 2.048], [5.785, 1.952, 3.45], [3.831, 1.927, 4.824], [3.859, 7.703, 6.169], [5.79, 7.71, 7.525], [5.807, 1.924, 8.881], [3.881, 1.928, 10.286], [3.878, 3.864, 0.705], [5.79, 3.883, 2.05], [5.786, 5.76, 3.448], [3.858, 5.782, 4.798], [3.852, 3.862, 6.169], [5.79, 3.855, 7.524], [5.807, 5.786, 8.879], [3.851, 5.783, 10.257], [0.023, 7.704, 11.622], [1.92, 7.71, 13.023], [1.924, 1.904, 14.407], [0.024, 1.927, 15.781], [7.688, 3.863, 11.623], [1.921, 3.855, 13.024], [1.924, 5.805, 14.406], [7.707, 5.782, 15.756], [3.831, 7.703, 11.662], [5.789, 7.681, 13.006], [5.785, 1.952, 14.407], [3.831, 1.927, 15.782], [3.878, 3.864, 11.663], [5.79, 3.883, 13.008], [5.786, 5.76, 14.406], [3.858, 5.782, 15.756], [0.0, 0.0, 17.114], [1.928, 0.0, 18.468], [1.928, 1.928, 19.822], [0.0, 1.928, 21.177], [0.0, 0.0, 22.531], [1.928, 0.0, 23.885], [1.928, 1.928, 25.239], [0.0, 1.928, 26.593], [0.0, 0.0, 27.948], [1.928, 0.0, 29.302], [1.928, 1.928, 30.656], [0.0, 1.928, 32.01], [0.0, 3.855, 17.114], [1.928, 3.855, 18.468], [1.928, 5.783, 19.822], [0.0, 5.783, 21.177], [0.0, 3.855, 22.531], [1.928, 3.855, 23.885], [1.928, 5.783, 25.239], [0.0, 5.783, 26.593], [0.0, 3.855, 27.948], [1.928, 3.855, 29.302], [1.928, 5.783, 30.656], [0.0, 5.783, 32.01], [3.855, 0.0, 17.114], [5.783, 0.0, 18.468], [5.783, 1.928, 19.822], [3.855, 1.928, 21.177], [3.855, 0.0, 22.531], [5.783, 0.0, 23.885], [5.783, 1.928, 25.239], [3.855, 1.928, 26.593], [3.855, 0.0, 27.948], [5.783, 0.0, 29.302], [5.783, 1.928, 30.656], [3.855, 1.928, 32.01], [3.855, 3.855, 17.114], [5.783, 3.855, 18.468], [5.783, 5.783, 19.822], [3.855, 5.783, 21.177], [3.855, 3.855, 22.531], [5.783, 3.855, 23.885], [5.783, 5.783, 25.239], [3.855, 5.783, 26.593], [3.855, 3.855, 27.948], [5.783, 3.855, 29.302], [5.783, 5.783, 30.656], [3.855, 5.783, 32.01]]}, "superlattice_after_relaxing": {"cell_A": [[7.71, 0.0, 0.0], [0.0, 7.71, 0.0], [0.0, 0.0, 32.687]], "symbols": ["Si", "Si", "Si", "Si", "Si", "Si", "Ge", "Si", "Si", "Ge", "Si", "Si", "Si", "Si", "Si", "Si", "Si", "Ge", "Ge", "Si", "Si", "Si", "Si", "Ge", "Si", "Si", "Si", "Si", "Si", "Si", "Si", "Ge", "Si", "Si", "Si", "Si", "Si", "Ge", "Si", "Si", "Si", "Ge", "Ge", "Si", "Si", "Si", "Si", "Si", "Si", "Si", "Si", "Si", "Si", "Si", "Si", "Si", "Si", "Si", "Si", "Si", "Si", "Si", "Si", "Si", "Si", "Si", "Si", "Si", "Si", "Si", "Si", "Si", "Si", "Si", "Si", "Si", "Si", "Si", "Si", "Si", "Si", "Si", "Si", "Si", "Si", "Si", "Si", "Si", "Si", "Si", "Si", "Si", "Si", "Si", "Si", "Si"], "positions_A": [[0.029, 7.708, 0.676], [1.929, 7.71, 2.065], [1.929, 1.904, 3.448], [0.024, 1.927, 4.817], [7.706, 7.702, 6.152], [1.92, 7.682, 7.504], [1.902, 1.931, 8.874], [7.686, 1.928, 10.279], [7.693, 3.859, 0.676], [1.93, 3.855, 2.065], [1.929, 5.806, 3.446], [7.706, 5.782, 4.788], [0.003, 3.862, 6.152], [1.92, 3.883, 7.503], [1.902, 5.779, 8.873], [0.003, 5.783, 10.252], [3.826, 7.707, 0.674], [5.781, 7.686, 2.038], [5.781, 1.953, 3.447], [3.831, 1.927, 4.826], [3.86, 7.702, 6.167], [5.791, 7.71, 7.521], [5.808, 1.924, 8.876], [3.882, 1.928, 10.284], [3.873, 3.86, 0.674], [5.781, 3.878, 2.039], [5.782, 5.759, 3.436], [3.86, 5.782, 4.797], [3.853, 3.862, 6.167], [5.791, 3.855, 7.52], [5.807, 5.786, 8.874], [3.851, 5.783, 10.253], [0.022, 7.703, 11.618], [1.917, 7.709, 13.02], [1.921, 1.904, 14.403], [0.025, 1.927, 15.783], [7.686, 3.863, 11.618], [1.919, 3.855, 13.02], [1.921, 5.806, 14.402], [7.713, 5.782, 15.765], [3.831, 7.702, 11.662], [5.791, 7.678, 13.007], [5.788, 1.953, 14.404], [3.83, 1.927, 15.772], [3.879, 3.865, 11.662], [5.792, 3.886, 13.007], [5.789, 5.759, 14.413], [3.852, 5.782, 15.753], [-0.0, -0.004, 17.124], [1.929, -0.005, 18.476], [1.928, 1.926, 19.827], [-0.001, 1.928, 21.179], [-0.001, 0.0, 22.534], [1.927, 0.0, 23.888], [1.927, 1.928, 25.242], [-0.0, 1.928, 26.596], [0.001, 0.001, 27.95], [1.928, 0.002, 29.307], [1.929, 1.933, 30.66], [0.001, 1.928, 32.015], [0.01, 3.858, 17.124], [1.929, 3.86, 18.484], [1.928, 5.784, 19.836], [-0.002, 5.783, 21.182], [-0.001, 3.855, 22.534], [1.927, 3.855, 23.888], [1.927, 5.782, 25.242], [-0.0, 5.783, 26.597], [-0.002, 3.855, 27.95], [1.928, 3.854, 29.298], [1.929, 5.778, 30.65], [0.006, 5.783, 32.008], [3.855, -0.004, 17.118], [5.781, -0.0, 18.474], [5.782, 1.929, 19.825], [3.856, 1.928, 21.181], [3.856, 0.0, 22.535], [5.783, 0.0, 23.889], [5.783, 1.927, 25.242], [3.856, 1.928, 26.596], [3.854, 0.001, 27.95], [5.783, 0.001, 29.302], [5.782, 1.923, 30.662], [3.855, 1.928, 32.016], [3.844, 3.858, 17.117], [5.781, 3.855, 18.466], [5.782, 5.781, 19.825], [3.857, 5.783, 21.183], [3.856, 3.855, 22.535], [5.783, 3.855, 23.889], [5.783, 5.783, 25.242], [3.855, 5.783, 26.596], [3.857, 3.855, 27.95], [5.782, 3.855, 29.31], [5.782, 5.788, 30.661], [3.849, 5.783, 32.009]]}, "run_times": ["r²SCAN+rVV10 relaxation of a strained layer in VASP, 2 runs (4 to 32 atoms): 62 to 1,161 s each on 16 vCPUs (AMD EPYC).", "r²SCAN and HSE06 levels of a strained layer in VASP, 2 runs (4 to 32 atoms): 26 to 670 s each on 16 vCPUs (AMD EPYC).", "r²SCAN levels of a strained layer, without and with spin–orbit coupling, in VASP, 2 runs (4 to 32 atoms): 30 to 356 s each on 16 vCPUs (AMD EPYC).", "r²SCAN relaxation of the superlattice in VASP (96 atoms): 414 s on 60 vCPUs (Intel Xeon)."]}